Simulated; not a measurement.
{"formula": "Sb4Te3Se3", "space_group": "Cm", "property": "infrared spectrum", "method": {"name": "r²SCAN+rVV10, from the harmonic vibrations at Γ and the Born charges, with the response to a field in r²SCAN", "program": "dft", "known_error": "In our tests of r²SCAN on 200 measured infrared and Raman lines of 41 crystals, half of the frequencies were within 1.6% and nine in ten within 7%, soft ones worst, but no intensity was compared with a measurement."}, "notes": ["By symmetry, the optical modes are 18A′ + 9A″, seen in both Raman and infrared spectra.", "Only a few kinds of bond are examined in naming a mode's motion, so it may also stretch others.", "The lines are at their harmonic, transverse frequencies. Stability away from Γ wasn't calculated. Intensities are areas, averaged over directions and for a mole of the formula as it's written. A relative one has the largest as 100. Brackets give the direction of the field that is absorbed. Only the main shares of the kinetic energy are given.", "The remaining notes are on the crystal's structure and ground state.", "Without spin–orbit coupling, a narrow gap in r²SCAN+rVV10 of a compound of Sb, Te, Hg or Tl can be too wide as well as too narrow.", "With spin–orbit coupling a gap in r²SCAN+rVV10 is usually too narrow, so it needn't be nearer the real one than the gap without."], "caution": "Some of these results are doubtful; see the notes after them.", "values": {"infrared_active_lines": 27, "strongest_line_cm-1": null}, "structure": {"cell": {"a": 20.249, "b": 4.159, "c": 7.199, "beta": 96.97}, "sites": [["Sb", "2a", 0, 0, 0], ["Sb", "2a", 0.18, 0, 0.3885], ["Sb", "2a", 0.4971, 0, 0.4998], ["Sb", "2a", 0.6774, 0, 0.8991], ["Te", "2a", 0.4119, 0, 0.807], ["Te", "2a", 0.7654, 0, 0.5897], ["Te", "2a", 0.9111, 0, 0.3008], ["Se", "2a", 0.0897, 0, 0.6987], ["Se", "2a", 0.253, 0, 0.088], ["Se", "2a", 0.5885, 0, 0.1969]], "relaxed_in": "r²SCAN+rVV10", "starting_structure": "a calculated one from the Materials Project"}, "ground_state": {"method": "r²SCAN+rVV10", "program": "dft", "energy_above_hull_meV_per_atom": 3, "magnetic_order": "none"}, "notes_on_the_results": {"notes": ["In r²SCAN+rVV10 the least direct gap is only 0.23 eV, under our limit of 0.3 eV, below which the response to a field may not be converged. The response to a field didn't converge with the k-points. The DFT code puts the error of ε∞ at 2.7. So the spectrum's numbers are only as calculated, and none but the number of lines counts as a value.", "The Born charges, as means over directions and each element's atoms, are 6.03 for Sb, −3.05 for Te and −4.99 for Se. A line's dipole needn't follow from the mean Born charges, since their principal values run from 2.33 to 8.69 for Sb, from −4.99 to −0.56 for Te and from −6.77 to −1.09 for Se.", "Spin–orbit coupling closes the gap in r²SCAN+rVV10, so these values, which leave it out, may be far off."]}, "run_times": {"this_property": ["r²SCAN+rVV10 finite-difference Γ-point phonons with their ground state (10 atoms, 144 k-points): 8.4 min on 16 vCPUs (Intel Xeon).", "r²SCAN DFPT permittivity and Born charges with their ground state (10 atoms, 144 k-points, 720-point k-mesh for the field's response in a reduced basis): 7.9 min on 16 vCPUs (AMD EPYC).", "r²SCAN DFPT permittivity and Born charges with their ground state (10 atoms, 540 k-points, 4,480-point k-mesh for the field's response in a reduced basis): 22 min on one H100 GPU.", "Together these used 4.3 vCPU-hours and 22 min of an H100."]}}